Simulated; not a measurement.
{"step": "CHNH2* → CNH2* + H*", "face": "C54-TiSi₂(111)", "about": "Part of a network of reactions for the thermal atomic layer deposition of TiSi2 on itself. The slab was cut from the crystal at rev-vdW-DF2's lattice (a = 4.805, b = 8.267, c = 8.541 Å), and is 6.9 Å thick, with its lowest 42% of atoms held and Si outermost. In rev-vdW-DF2 it had the lowest surface energy of 26 endings of 9 low-index faces that aren't polar, each in its smallest cell, at chemical potentials midway between those of the film's equilibria with its two neighbouring solids. In rev-vdW-DF2's tests of this slab with Cl, CO and an adatom, a finer k-mesh than the energies' moved an energy of adsorption by up to 0.01 eV (1.1%), a wider cell (where the site was the same) by 0.006 eV (0.5%), and more held layers by 0.04 eV (3.5%), where the percentages are of those energies' mean size. The film is taken to be this form of the crystal, though it may grow in another, or be amorphous.", "method": "Plane-wave PAW DFT in our DFT code. rev-vdW-DF2 made the structures and vibrations, from starts that learned potentials proposed, and r²SCAN+rVV10, optB88-vdW and RPBE are single points on those structures. optB88-vdW is close kin to rev-vdW-DF2, so their agreement shows little, and RPBE has no dispersion, so it binds large fragments too weakly. A star marks what is adsorbed. Each fragment is alone in its cell on a clean face, where a film that grows is crowded and rough. Energies are electronic, with no zero-point energy unless they say so. The slab is Ti24Si48, with its lowest 30 atoms held, in a cell of 1.36 nm² by 22.5 Å, with a dipole correction. Its k-mesh is 2×2 shifted for structures and 3×3 for energies, which are extrapolated from a Gaussian smearing of 0.2 eV. Each energy had a search for lower electronic states. rev-vdW-DF2's also tested for a magnet, and the other methods have spin only where it found one. Wavenumbers are with the slab held still, so by the reduced mass the stretch of a bond to one of its atoms is too low, by up to about half where that atom is much the lighter. Reactants and products are each at their lowest found, and apart, from runs that aren't among those timed here. Atoms count as bonded within 1.22 times the sum of their covalent radii plus 0.1 Å, and hollows of different stacking aren't told apart.", "search": "The learned potential PET-MAD began 18 scans and 40 guesses with the bonds half made, and refined the lowest, which it also tried at 24 other places. Another learned potential climbed from 32 copies of the lowest tops. DFT tried 3 of the lowest paths, and a lower one may exist. Moves between sites and conformers are taken to be faster than the step. One calculator jumped between all these structures, which is the likely cause of any warning on its trajectory's energy.", "known_errors": ["Against 15 barriers of small molecules on Ru, Rh, Ir and NiAl, derived from measurements (three are those of functionals that match molecular beams, one of them RPBE), the mean absolute error was 0.41 eV (46% of the mean size) in rev-vdW-DF2, 0.50 (55%) in r²SCAN+rVV10, 0.35 (39%) in optB88-vdW and 0.16 (18%) in RPBE. On average rev-vdW-DF2 put the 7 from the gas 0.56 eV (77%) too low, the 5 splittings on the surface 0.29 eV (31%) too low and the 3 recombinations 0.28 eV (22%) too high. In rev-vdW-DF2, 29 differences between them of over 0.2 eV (0.87 on average) were 58% off, and 86% had the right sign. So rev-vdW-DF2 missed our pass mark (0.2 eV and 25%, with differences under 50% off and 85% right in sign). RPBE met it. Trends between faces are barely tested. No measured case had a halogen, a precursor or a large ligand, or was on Mo or a silicide.", "A random 162 steps were searched again on PET-MAD alone, about three times as hard and from another seed. In rev-vdW-DF2 its top was over 0.1 eV lower (about 14% of a typical barrier) in 24, and that much higher in 11. Only 10 of the lower ones were converged saddles that lead to the products, and those were at most 0.5 eV lower.", "As a test of the program alone, VASP made r²SCAN+rVV10 single points on the same structures for 1099 steps of smaller fragments without spin. Its barriers differed from our DFT code's by a mean 0.004 eV (0.6% of their mean size), and by at most 0.03."], "outcome": "The top is a saddle that was converged on DFT's forces, with a negative curvature along its mode. DFT relaxations from its two sides gave the structures before and after it. Those could stop at 0.05 eV/Å, so either may be a shelf and no true minimum.", "top_above_the_reactants_eV": {"rev-vdW-DF2": 0.86, "r²SCAN+rVV10": 0.92, "optB88-vdW": 0.88, "RPBE": 0.81, "range": "0.11 eV, 13% of their mean size (0.06 eV without RPBE)"}, "reaction_energy_eV": {"rev-vdW-DF2": 0.32, "r²SCAN+rVV10": 0.37, "optB88-vdW": 0.35, "RPBE": 0.42, "range": "0.10 eV, 27% of their mean size (0.05 eV without RPBE)", "signs": "agree"}, "rates": {"about": "By transition-state theory, at kT/h over the highest in free energy of the top and the two sides, with no tunnelling, diffusion or count of equivalent paths. Where two fragments meet, a constant is per site, and is to be multiplied by both coverages. The adsorbate's atoms vibrate harmonically on a rigid slab, with imaginary modes and those under 50 cm⁻¹ raised to that, which understates the entropy of what is loosely bound.", "°C": [200, 300, 400], "forward": {"rev-vdW-DF2_zero_point_change_to_the_top_eV": -0.18, "rev-vdW-DF2_prefactor_over_the_top_at_300_°C_per_s": "2.1e+13", "log10_rate_constant_per_s": {"rev-vdW-DF2": [6.0, 7.3, 8.3], "r²SCAN+rVV10": [5.3, 6.8, 7.8], "optB88-vdW": [5.7, 7.1, 8.1], "RPBE": [6.5, 7.8, 8.7], "range": [1.2, 1.0, 0.9], "range_without_RPBE": [0.7, 0.5, 0.5]}}, "backward": {"rev-vdW-DF2_zero_point_change_to_the_top_eV": -0.05, "rev-vdW-DF2_prefactor_over_the_top_at_300_°C_per_s": "2.5e+13", "log10_rate_constant_per_s": {"rev-vdW-DF2": [8.1, 9.1, 9.8], "r²SCAN+rVV10": [7.9, 8.9, 9.7], "optB88-vdW": [8.1, 9.1, 9.8], "RPBE": [9.7, 10.4, 10.9], "range": [1.8, 1.5, 1.2], "range_without_RPBE": [0.2, 0.2, 0.1]}}}, "in_rev-vdW-DF2": {"apart": {"CHNH2*": "C to 1 Si and 1 Ti; N to 1 Ti", "CNH2*": "C to 2 Si and 2 Ti; N to 1 Si", "H*": "H to 1 Si and 1 Ti"}, "along_the_path": {"before": {"eV_against_the_top_on_the_structures_mesh": -0.32, "parting_C1–H2_Å": 1.16, "bonded": "C to 1 Si and 1 Ti; H to 1 Ti"}, "top": {"eV_against_the_top_on_the_structures_mesh": 0.0, "parting_C1–H2_Å": 1.61, "bonded": "C to 1 Si and 1 Ti; H to 1 Ti"}, "after": {"eV_against_the_top_on_the_structures_mesh": -0.21, "parting_C1–H2_Å": 2.46, "bonded": "C to 1 Si and 1 Ti; H to 1 Si and 1 Ti"}}, "at_the_top": {"bonds_to_the_slab_Å": {"C1–Si(s)": [1.86], "C1–Ti(s)": [2.07], "H2–Ti(s)": [1.81]}, "own_bonds_Å": {"C1–N3": 1.33, "N3–H4": 1.02, "N3–H5": 1.02}, "bader_charge_e": -1.04, "bader_charges_e": {"C1": -0.47, "H2": -0.21, "N3": -1.14, "H4": 0.4, "H5": 0.39}, "work_function_eV": {"clean": 4.68, "with_it": 4.1}, "d_band_centre_of_the_bonded_atoms_when_clean_eV": 1.13, "largest_move_of_a_slab_atom_Å": 0.47, "wavenumbers_cm-1": "835i 83 185 361 394 421 495 546 684 1122 1368 1492 1587 3357 3483", "structure_Å": "C1 0.00 0.00 0.89; H2 1.57 -0.20 0.60; N3 -0.26 0.49 2.10; H4 -0.75 -0.03 2.82; H5 -0.02 1.47 2.32; Ti(s) 0.87 0.49 -0.92; Si(s) -0.64 -1.56 0.12"}}, "run_times": ["a search for a fragment's poses with the learned potential PET-MAD (77 atoms): 172 s on 16 vCPUs (AMD EPYC).", "a search for a step's saddles with the learned potential PET-MAD (77 atoms): 744 s on 16 vCPUs (AMD EPYC).", "rev-vdW-DF2 search for a saddle and its ends in our DFT code, with the learned potential PET-MAD choosing the steps (77 atoms): 530 s on 16 vCPUs (AMD EPYC).", "rev-vdW-DF2 relaxation of a slab in our DFT code (72 atoms): 25 s on 16 vCPUs (AMD EPYC).", "rev-vdW-DF2 single point on a slab in our DFT code, with a search for lower electronic states, 3 runs (72 to 77 atoms): 15 to 292 s each on 16 vCPUs (AMD EPYC).", "r²SCAN+rVV10 single point on a slab in our DFT code, with a search for lower electronic states, 2 runs (72 to 77 atoms): 68 to 139 s each on 16 vCPUs (AMD EPYC).", "optB88-vdW single point on a slab in our DFT code, with a search for lower electronic states, 2 runs (72 to 77 atoms): 23 to 45 s each on 16 vCPUs (AMD EPYC).", "RPBE single point on a slab in our DFT code, with a search for lower electronic states, 2 runs (72 to 77 atoms): 31 to 39 s each on 16 vCPUs (AMD EPYC).", "searches for saddles and their ends with a learned potential, and not DFT (77 atoms): 16 s on one shared H100.", "rev-vdW-DF2 force constants of an adsorbate by finite differences in our DFT code (77 atoms): 481 s on 16 vCPUs (AMD EPYC)."]}